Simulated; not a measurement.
{"formula": "Y(CN2)F", "space_group": "P2_1/m", "property": "point defect", "of": {"defect": "interstitial H"}, "method": {"name": "HSE06 supercell at one k-point, with the atoms held where r²SCAN left them after a search in PBEsol, and corrected for its size", "program": "VASP 6.6.1, with our DFT code for the band gap and the permittivities, and pydefect 0.10.1 for the correction", "known_error": "Hydrogen's levels were 0.09 eV from measured ones on average in eight semiconductors, though in wide gaps it came out deep where a shallow state is also seen."}, "notes": ["Charges from +1 to −1 were calculated, in a supercell of 80 atoms whose images lie 10.5 Å apart. There, at one mean-value k-point, away from Γ, VASP relaxed eleven defect structures with PBEsol, and then, with r²SCAN, the best at each charge that the defect held. A relaxation stops, often at its first step in the second functional, once it is predicted to gain under 4 meV more in the first or 8 meV in the second, and that gain is counted. One that runs out of steps may have up to 50 meV left. The size correction (after Kumagai and Oba) uses a static permittivity of 8.2 to 13.9 by axis.", "Only its likeliest places were calculated, so a lower one may have been missed. Only the nearest neighbours are listed, so longer bonds may be left out.", "The remaining notes are on the crystal's structure and ground state.", "The gap in r²SCAN is typically 20 to 30% too narrow, by our tests."], "caution": "Some of these results are doubtful; see the notes after them.", "values": {"host_band_gap_eV": 4.56, "stable_charges": [1, -1], "transition_levels": [{"charges": "+1/-1", "above_valence_band_eV": 2.81, "below_conduction_band_eV": 1.75}]}, "structure": {"cell": {"a": 5.421, "b": 3.504, "c": 6.452, "beta": 97.38}, "sites": [["Y", "2e", 0.1443, 0.25, 0.2687], ["C", "2e", 0.3517, 0.25, 0.8318], ["N", "2e", 0.1381, 0.25, 0.8803], ["N", "2e", 0.5595, 0.25, 0.7831], ["F", "2e", 0.8346, 0.25, 0.4867]], "relaxed_in": "r²SCAN", "starting_structure": "a calculated one from the Alexandria database"}, "ground_state": {"method": "r²SCAN", "program": "our DFT code", "energy_above_hull_meV_per_atom": 12, "magnetic_order": "none"}, "notes_on_the_results": {"notes": ["VASP then ran HSE06 on three of the defect's structures and on the perfect cell, with the atoms held. Those are the states that were stable in r²SCAN or might become so, and the hybrid hasn't tested any other charge. The valence-band top is the perfect cell's highest level, moved by r²SCAN's step from its k-point to the true top, and the gap of 4.6 eV is HSE06's by our DFT code.", "As the Fermi level rises through the gap, the defect's charge goes from +1 to −1. (+1/−1) lies 2.81 eV above the valence-band top and 1.75 eV below the conduction-band bottom. It takes more than one electron at once (negative U), and there the charge 0 lies 0.48 eV higher.", "Counting from the valence-band top, the study from r²SCAN's energies, in the same gap, has (+1/−1) at 2.75 eV.", "At a charge of +1, it has 1 N at 1.03 Å. At a charge of −1, it has 1 C at 1.11 Å.", "HSE06 often makes so wide a gap too narrow, by a few tenths of an eV or, in the widest, by over 2 eV, so levels may lie further from one edge or both than is given, and one just inside the true gap may be missed."]}, "run_times": {"this_property": ["Our DFT code, r²SCAN single point (10 atoms, 80 k-points): 6 s on 4 vCPUs (Intel Xeon).", "Our DFT code, HSE06 single point with band energies (10 atoms, 48 k-points, bands at 1 k-point): 19 s on 16 vCPUs (AMD EPYC).", "Our DFT code, r²SCAN single point with band energies (10 atoms, 160 k-points, bands at 4 k-points): 9 s on 4 vCPUs (Intel Xeon).", "Our DFT code, r²SCAN DFPT Γ-point phonons, permittivity and Born charges with their ground state (10 atoms, 80 k-points, further k-points of its own for the field's response): 14 s on 16 vCPUs (AMD EPYC).", "pydefect, finite-size charge corrections, 15 runs: 2 to 4 s each on 4 vCPUs, summing to 38 s.", "Its runs, timed or not, include those on the perfect crystal, and the semilocal search for the defect's structures."]}}